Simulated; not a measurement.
{"formula": "CsInAl2Cl8", "space_group": "R-3", "property": "spin–orbit splittings at the band edges", "method": {"name": "r²SCAN with spin–orbit coupling", "program": "dft", "known_error": "In our tests on 11 semiconductors with no atom heavier than tellurium, r²SCAN's split-off energies were typically 5% under the measured ones (in Carrier and Wei, arXiv:cond-mat/0403409), while its gaps are usually too narrow, and its spin splittings have had only one test against measurement (Sakano et al., arXiv:1205.3005)."}, "notes": ["The bands, and so the gap, were made self-consistent with spin–orbit coupling, with no atom moved.", "The crystal has an inversion, which with time reversal keeps every level twofold, so no band's spins are split.", "Coordinates of k are in the reciprocal axes of the conventional cell.", "The remaining notes are on the crystal's structure and ground state.", "The gap of a halide in r²SCAN+rVV10 is typically 25 to 35% too narrow, by our tests."], "structure": {"cell": {"a": 6.695, "c": 27.836}, "sites": [["Cs", "3a", 0, 0, 0], ["In", "3b", 0, 0, 0.5], ["Al", "6c", 0, 0, 0.2559], ["Cl", "6c", 0, 0, 0.333], ["Cl", "18f", 0.0047, 0.4011, 0.4367]], "relaxed_in": "r²SCAN+rVV10", "starting_structure": "a calculated one from the Alexandria database"}, "values": {"r²SCAN_gap_without_the_coupling_eV": 4.52, "r²SCAN_gap_with_the_coupling_eV": 4.48, "valence_top_at": "near k = (0.08, 0.08, 1.5)", "conduction_bottom_at": "zone-boundary point k = (0, 0, 1.5)", "valence_spin_splitting_meV": 0, "valence_spin_splitting_coefficient_α_eV_Å": 0, "conduction_spin_splitting_meV": 0, "conduction_spin_splitting_coefficient_α_eV_Å": 0}, "ground_state": {"method": "r²SCAN+rVV10", "program": "dft", "energy_above_hull_meV_per_atom": 10, "magnetic_order": "none"}, "notes_on_the_results": {"notes": ["Without the coupling, neither edge is a threefold level that lies clear of the other bands, so no split-off energy is given."]}, "run_times": {"this_property": ["r²SCAN single point, 2 runs (12 atoms): 8 s (32 k-points) and 13 s (108 k-points) on 4 vCPUs (Intel Xeon).", "r²SCAN single point with band energies (12 atoms, 32 k-points, bands at 52 k-points): 4 s on 16 vCPUs (AMD EPYC).", "r²SCAN single point with band energies (12 atoms, 32 k-points, bands at 18 k-points): 15 s on 4 vCPUs (Intel Xeon).", "r²SCAN+SOC single point with band energies (12 atoms, 32 k-points, with a search for the band edges over many further k-points): 10 s on 16 vCPUs (Intel Xeon).", "Together these used 6.1 vCPU-minutes."]}}